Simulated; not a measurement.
{"material": "amorphous SiO₂/largely crystalline HfO₂ with an oxide layer of 50% Al and 50% La", "family": "dipole layers between amorphous silica and largely crystalline hafnia", "design": {"dopant": "Al", "codopant": "La", "share": 50}, "added_cations_1e14_per_cm2": {"Al": 3.63, "La": 3.63}, "method": "Learned potentials made this structure. NEP89 quenched the two films, and PET-MAD relaxed them, and then, with every mass set to 25 u, melted the middle of the stack at 5000 K, held it at 3200 K for 4.5 ps, cooled it to 1400 K in 9 ps and then to 100 K, and relaxed it. r²SCAN at 500 eV (PAW, Γ point, dipole correction) then relaxed it for up to 12 steps, towards 0.12 eV/Å. Atoms tagged 0 stayed where the potentials put them, and those tagged 2 moved as one body. The undoped stacks' and crystalline oxides' values were calculated beforehand in the DFT code, with the same PAW files. A threshold shift is the vacuum step of a blank, which is the same stack with a layer of HfO₂, less this stack's.", "check_against_measurements": "This method missed its check: for six elements, differences between mean shifts were 0.32 V off, where 0.25 was allowed and predicting no change gives 0.44. That supports a large change's direction, and not its size. The other quantities are unchecked. Measured with Al alone, in other stacks: +40 mV for each 10¹⁴/cm² (Suarez-Segovia et al., IEEE Electron Device Letters), and +0.12 V for 0.56 nm of its oxide (Zheng et al., IEEE Transactions on Electron Devices, 2022).", "limits": "There is no silicon channel, gate metal or fixed charge, and the layer was put at the interface by hand. The potentials have no explicit long-range electrostatics. PET-MAD's energies favour large dipoles more than r²SCAN's do, so it probably exaggerates differences between layers. The slab's free faces can set its gap. The melt's height is fixed by an assumed volume for each oxide, which the added thickness mostly repeats.", "note": "This is one small glass. Its step scatters from glass to glass by 0.6 to 1.2 V, depending on the layer, so only the mean of many is a prediction. A state's shares are as the DFT code divides it among the atoms, and another division would give other shares.", "zero_of_the_shifts": "The blank only adds HfO₂ to HfO₂, which should shift nothing, yet its vacuum step lies 0.26 ± 0.05 V from that of the stack with no layer, for an unknown cause. So the zero of these shifts is unsure by about that much, and those from the blank were mostly more negative than the measured ones.", "threshold_shift_of_all_cells_V": {"mean": -0.405, "standard_error": 0.08, "cells": 128, "mean_from_the_stack_with_no_layer": -0.14}, "r2SCAN": {"vacuum_step_hafnia_less_silica_eV": -1.173, "slab_gap_eV": 3.925, "highest_filled_state_shares": {"O": 0.94, "Si": 0.0, "Hf": 0.04, "La": 0.01, "Al": 0.0}, "lowest_empty_state_shares": {"O": 0.38, "Si": 0.0, "Hf": 0.61, "La": 0.0, "Al": 0.0}, "threshold_shift_V": -0.529, "largest_force_left_eV_per_angstrom": 0.085, "dopants": {"Al": {"effective_coordination_number": 4.68, "oxygen_bond_angstrom": 1.805, "share_of_its_oxygens_on_Si": 0.11, "share_of_its_oxygens_on_Hf": 0.72}, "La": {"effective_coordination_number": 4.7, "oxygen_bond_angstrom": 2.387, "share_of_its_oxygens_on_Si": 0.16, "share_of_its_oxygens_on_Hf": 0.68}}, "Si_O_Si_bridges": 45, "oxygens_on_one_Si": 6, "O_O_bonds": 0}, "structure_from_the_learned_potentials": {"cell_angstrom": [10.5, 10.5, 29.0], "elements": "O O O O O Si Si Si Si O Si Si O O O O O O O O Si Si O O Si Si O O O O Si O O Si Si O O Si O O Si Si Si Si O Si O O O O O O Si Si O O O Si O O O O O Si O O O O O Si O O Hf O Hf Hf Hf Hf O O O O O O O O O O O Hf O O O O O O O O O O O O O O Hf Hf Hf O O O O O Hf Hf Hf O O O O O Hf Hf Hf Hf Hf Hf O Hf O Hf Hf O O O O O Hf Hf O O Hf O O O O O La O O La Al O Al O Al O O La La Al O O O O", "tags": "01101001111001001110010101100011110000111111101110000111000000000011100122111121112121122122212112121221121221212121121212212222112211112122211211111111111111111111", "positions_angstrom": [[1.5, 6.109, 8.594], [0.053, 1.664, 11.613], [10.304, 9.564, 11.854], [9.453, 1.032, 5.267], [10.332, 6.92, 12.438], [4.208, 8.184, 6.272], [9.647, 2.476, 6.062], [8.544, 4.297, 9.341], [0.441, 8.099, 11.558], [3.914, 9.52, 10.66], [6.121, 3.833, 11.511], [3.072, 6.487, 8.461], [7.533, 4.379, 7.963], [1.491, 5.447, 14.948], [8.498, 3.562, 5.649], [2.8, 2.696, 7.586], [1.848, 1.661, 9.655], [9.923, 3.356, 9.779], [4.603, 7.537, 12.261], [9.347, 2.106, 7.625], [7.524, 4.675, 6.377], [3.164, 2.658, 15.009], [7.769, 8.031, 7.706], [1.715, 3.656, 11.277], [6.704, 9.218, 7.736], [0.025, 6.706, 8.905], [4.685, 6.089, 14.536], [3.265, 4.152, 5.502], [8.193, 6.123, 5.992], [9.105, 8.671, 5.466], [0.743, 2.584, 10.454], [4.161, 1.384, 15.23], [9.209, 0.46, 9.764], [6.638, 0.955, 12.203], [9.963, 10.041, 5.778], [0.976, 9.902, 5.259], [5.645, 8.907, 6.551], [2.952, 1.328, 8.451], [6.071, 0.712, 10.704], [3.196, 2.932, 13.364], [4.675, 6.068, 12.952], [3.531, 8.011, 11.136], [9.556, 0.389, 11.356], [3.22, 3.771, 11.986], [9.334, 5.713, 9.402], [2.338, 2.895, 6.03], [8.208, 0.525, 12.219], [3.582, 6.879, 9.955], [5.94, 5.204, 12.354], [3.351, 7.867, 7.625], [0.69, 3.065, 5.897], [9.98, 10.101, 7.401], [4.397, 5.188, 6.14], [5.086, 10.278, 9.858], [5.926, 9.11, 9.14], [3.287, 5.329, 12.42], [5.934, 4.643, 5.937], [2.359, 10.478, 5.874], [3.961, 5.355, 7.708], [3.424, 9.337, 5.452], [2.252, 0.192, 7.506], [2.692, 1.472, 5.28], [4.458, 0.77, 8.714], [8.807, 7.499, 6.599], [10.143, 7.243, 7.462], [4.354, 6.725, 5.525], [0.151, 7.886, 9.97], [7.357, 4.046, 10.442], [4.544, 3.462, 11.053], [9.003, 0.622, 8.182], [7.481, 0.161, 7.752], [2.053, 8.146, 11.76], [3.966, 4.976, 23.312], [5.116, 3.225, 23.737], [2.961, 8.524, 19.554], [2.901, 1.328, 19.613], [8.113, 5.696, 16.303], [5.58, 10.338, 18.442], [10.366, 3.234, 23.741], [9.28, 6.675, 19.734], [1.885, 5.569, 17.757], [9.46, 3.206, 19.791], [2.674, 3.232, 23.688], [7.04, 1.392, 18.004], [5.437, 4.976, 21.923], [7.048, 10.236, 20.052], [6.674, 8.546, 18.089], [5.436, 8.478, 21.921], [10.363, 10.233, 23.736], [5.308, 7.991, 16.212], [7.921, 10.232, 23.686], [7.963, 8.481, 21.729], [5.437, 1.479, 21.918], [3.68, 3.877, 15.952], [2.671, 10.229, 23.683], [6.975, 5.272, 18.15], [1.496, 6.753, 20.084], [2.715, 1.484, 21.728], [1.502, 10.182, 20.089], [2.714, 8.483, 21.724], [6.857, 3.229, 19.901], [5.113, 10.228, 23.733], [5.111, 6.726, 23.736], [3.357, 7.967, 15.529], [3.129, 5.862, 15.93], [1.302, 10.234, 22.21], [8.281, 1.605, 19.656], [7.964, 4.98, 21.731], [10.362, 6.73, 23.737], [1.855, 0.902, 17.995], [7.919, 6.734, 23.687], [4.732, 6.423, 17.277], [6.555, 3.228, 22.211], [7.959, 8.308, 19.618], [1.305, 3.234, 22.213], [9.599, 8.843, 18.617], [1.553, 8.499, 18.074], [7.966, 1.484, 21.73], [4.186, 10.215, 19.993], [7.923, 3.232, 23.688], [2.747, 5.166, 19.575], [3.964, 8.477, 23.309], [9.214, 8.481, 23.314], [5.872, 3.236, 18.012], [6.551, 6.728, 22.212], [9.217, 4.98, 23.315], [2.67, 6.733, 23.679], [3.969, 1.478, 23.312], [0.257, 10.066, 16.467], [8.394, 4.879, 19.601], [6.552, 10.229, 22.211], [0.186, 8.483, 21.924], [1.999, 3.224, 19.846], [4.587, 4.482, 19.001], [8.724, 4.478, 14.749], [4.507, 1.722, 18.371], [9.218, 1.483, 23.315], [0.128, 6.914, 18.157], [0.187, 1.487, 21.925], [2.715, 4.978, 21.726], [1.3, 6.732, 22.208], [9.557, 4.942, 17.852], [4.088, 9.106, 17.804], [0.185, 4.982, 21.922], [6.997, 7.144, 15.621], [1.704, 2.152, 15.441], [2.437, 10.076, 16.033], [9.738, 0.849, 18.597], [5.705, 0.134, 13.201], [8.614, 10.436, 16.386], [8.002, 2.921, 15.331], [4.047, 6.841, 19.746], [5.471, 6.124, 18.883], [6.777, 3.713, 16.301], [0.491, 10.054, 18.39], [5.845, 10.018, 16.145], [9.607, 7.042, 16.475], [0.49, 2.926, 17.423], [0.158, 4.975, 13.398], [5.714, 0.698, 14.84], [7.295, 1.413, 14.856], [9.312, 2.19, 16.218], [6.585, 2.585, 12.43], [6.694, 6.697, 20.128]]}, "structure_after_r2SCAN": {"cell_angstrom": [10.5, 10.5, 29.0], "elements": "O O O O O Si Si Si Si O Si Si O O O O O O O O Si Si O O Si Si O O O O Si O O Si Si O O Si O O Si Si Si Si O Si O O O O O O Si Si O O O Si O O O O O Si O O O O O Si O O Hf O Hf Hf Hf Hf O O O O O O O O O O O Hf O O O O O O O O O O O O O O Hf Hf Hf O O O O O Hf Hf Hf O O O O O Hf Hf Hf Hf Hf Hf O Hf O Hf Hf O O O O O Hf Hf O O Hf O O O O O La O O La Al O Al O Al O O La La Al O O O O", "tags": "01101001111001001110010101100011110000111111101110000111000000000011100122111121112121122122212112121221121221212121121212212222112211112122211211111111111111111111", "positions_angstrom": [[1.5, 6.109, 8.594], [0.077, 1.724, 11.598], [10.384, 9.625, 11.843], [9.453, 1.032, 5.267], [10.341, 6.978, 12.431], [4.208, 8.184, 6.272], [9.647, 2.476, 6.062], [8.568, 4.314, 9.328], [0.475, 8.135, 11.547], [3.921, 9.531, 10.658], [6.154, 3.85, 11.483], [3.072, 6.487, 8.461], [7.533, 4.379, 7.963], [1.598, 5.555, 14.959], [8.498, 3.562, 5.649], [2.8, 2.696, 7.586], [1.856, 1.671, 9.652], [9.971, 3.394, 9.74], [4.654, 7.555, 12.232], [9.347, 2.106, 7.625], [7.524, 4.675, 6.377], [3.262, 2.698, 14.977], [7.769, 8.031, 7.706], [1.767, 3.694, 11.253], [6.704, 9.218, 7.736], [0.034, 6.724, 8.909], [4.787, 6.119, 14.514], [3.265, 4.152, 5.502], [8.193, 6.123, 5.992], [9.105, 8.671, 5.466], [0.778, 2.631, 10.44], [4.256, 1.419, 15.205], [9.245, 0.472, 9.754], [6.676, 0.972, 12.182], [9.963, 10.041, 5.778], [0.976, 9.902, 5.259], [5.645, 8.907, 6.551], [2.952, 1.328, 8.451], [6.088, 0.713, 10.692], [3.277, 2.958, 13.327], [4.744, 6.091, 12.934], [3.558, 8.015, 11.131], [9.602, 0.434, 11.342], [3.275, 3.806, 11.959], [9.331, 5.743, 9.396], [2.338, 2.895, 6.03], [8.248, 0.56, 12.183], [3.589, 6.884, 9.949], [5.999, 5.229, 12.313], [3.351, 7.867, 7.625], [0.69, 3.065, 5.897], [9.98, 10.101, 7.401], [4.397, 5.188, 6.14], [5.094, 10.282, 9.857], [5.927, 9.109, 9.137], [3.349, 5.358, 12.406], [5.934, 4.643, 5.937], [2.359, 10.478, 5.874], [3.961, 5.355, 7.708], [3.424, 9.337, 5.452], [2.252, 0.192, 7.506], [2.692, 1.472, 5.28], [4.458, 0.77, 8.714], [8.807, 7.499, 6.599], [10.143, 7.243, 7.462], [4.354, 6.725, 5.525], [0.185, 7.914, 9.961], [7.403, 4.042, 10.432], [4.583, 3.501, 11.004], [9.003, 0.622, 8.182], [7.481, 0.161, 7.752], [2.086, 8.158, 11.775], [4.12, 4.993, 23.31], [5.27, 3.242, 23.734], [3.093, 8.554, 19.542], [3.029, 1.354, 19.604], [8.231, 5.725, 16.325], [5.699, 10.374, 18.456], [10.52, 3.252, 23.738], [9.405, 6.707, 19.733], [2.021, 5.581, 17.759], [9.58, 3.236, 19.791], [2.828, 3.249, 23.685], [7.169, 1.422, 18.009], [5.59, 4.993, 21.921], [7.188, 10.263, 20.052], [6.812, 8.596, 18.08], [5.589, 8.495, 21.918], [10.516, 10.25, 23.733], [5.453, 8.028, 16.216], [8.074, 10.249, 23.684], [8.116, 8.499, 21.727], [5.591, 1.496, 21.916], [3.792, 3.924, 15.898], [2.825, 10.246, 23.681], [7.096, 5.305, 18.147], [1.636, 6.775, 20.079], [2.869, 1.501, 21.726], [1.639, 10.201, 20.081], [2.867, 8.5, 21.721], [6.988, 3.257, 19.905], [5.267, 10.245, 23.731], [5.264, 6.743, 23.733], [3.495, 7.994, 15.539], [3.25, 5.905, 15.938], [1.455, 10.251, 22.208], [8.415, 1.63, 19.658], [8.118, 4.997, 21.729], [10.516, 6.748, 23.734], [1.994, 0.916, 17.989], [8.073, 6.752, 23.684], [4.869, 6.46, 17.275], [6.708, 3.245, 22.209], [8.092, 8.339, 19.616], [1.458, 3.252, 22.21], [9.733, 8.881, 18.639], [1.684, 8.527, 18.064], [8.12, 1.501, 21.728], [4.324, 10.246, 20.002], [8.077, 3.249, 23.686], [2.884, 5.19, 19.573], [4.117, 8.494, 23.307], [9.368, 8.498, 23.312], [6.003, 3.261, 18.021], [6.704, 6.745, 22.209], [9.371, 4.998, 23.313], [2.823, 6.75, 23.677], [4.123, 1.495, 23.309], [0.369, 10.089, 16.473], [8.521, 4.91, 19.599], [6.706, 10.246, 22.208], [0.339, 8.5, 21.922], [2.136, 3.242, 19.839], [4.721, 4.513, 19.002], [8.859, 4.505, 14.768], [4.633, 1.761, 18.383], [9.371, 1.5, 23.313], [0.25, 6.948, 18.161], [0.341, 1.504, 21.922], [2.868, 4.995, 21.724], [1.453, 6.749, 22.206], [9.684, 4.974, 17.855], [4.221, 9.137, 17.806], [0.339, 4.999, 21.92], [7.129, 7.166, 15.621], [1.798, 2.22, 15.41], [2.545, 10.084, 15.995], [9.881, 0.882, 18.614], [5.78, 0.146, 13.204], [8.716, 10.46, 16.399], [8.118, 2.952, 15.344], [4.181, 6.871, 19.745], [5.595, 6.149, 18.881], [6.9, 3.745, 16.306], [0.626, 10.086, 18.386], [5.955, 10.06, 16.131], [9.704, 7.094, 16.507], [0.617, 2.954, 17.429], [0.252, 5.042, 13.424], [5.82, 0.739, 14.832], [7.395, 1.462, 14.839], [9.412, 2.218, 16.239], [6.601, 2.6, 12.403], [6.827, 6.718, 20.118]]}, "run_times": ["melt and quench of 2 cells with the learned potential PET-MAD, 64 runs (164 atoms): 2,289 to 4,539 s each on 4 vCPUs (AMD EPYC, Intel Xeon).", "r²SCAN relaxation, 128 runs (164 atoms): 127 to 995 s each on 16 vCPUs (AMD EPYC, Intel Xeon).", "HSE06 single point, 4 runs (164 atoms): 463 to 758 s each on 16 vCPUs (AMD EPYC)."]}